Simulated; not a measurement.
{"material": "amorphous SiO₂/largely crystalline HfO₂ with an oxide layer of Pm, at 3.6×10¹⁴ cations/cm²", "family": "thinner and thicker dipole layers between amorphous silica and largely crystalline hafnia", "design": {"dopant": "Pm", "codopant": null, "share": 50, "cations": 4}, "added_cations_1e14_per_cm2": {"Pm": 3.63}, "method": "Learned potentials made this structure. NEP89 quenched the two films, and PET-MAD relaxed them, and then, with every mass set to 25 u, melted the middle of the stack at 5000 K, held it at 3200 K for 4.5 ps, cooled it to 1400 K in 9 ps and then to 100 K, and relaxed it. r²SCAN in our DFT code at 500 eV (PAW, Γ point, dipole correction) then relaxed it for up to 12 steps, towards 0.12 eV/Å. Atoms tagged 0 stayed where the potentials put them, and those tagged 2 moved as one body. The undoped stacks' and crystalline oxides' values were calculated beforehand in our DFT code, with the same PAW files. A threshold shift is the vacuum step of a blank, which is the same stack with a layer of HfO₂, less this stack's. The learned potential is poor for open 4f shells, so it melted La in place of Pm, and only the DFT relaxation tells the two apart. There Pm is trivalent, with its 4f electrons held in the core, so their levels are left out of the gap. The blank's layer has as many cations as this one. What HSE06 adds to the blank is taken from a blank with eight. No cell was tested for whether bonds still join the silica to the hafnia.", "check_against_measurements": "At this dose the method failed its check. With La, Al and Y, mean shifts from the blank were 0.165 V off, where predicting no shift gives 0.166, though the three came out in the measured order. From the stack with no layer, which wasn't the check's zero, they were 0.05 V off. The measured values were interpolated or scaled from other doses, and the other elements and quantities are unchecked at this one. No measured shift was compared for Pm.", "limits": "There is no silicon channel, gate metal or fixed charge, and the layer was put at the interface by hand. The potentials have no explicit long-range electrostatics. PET-MAD's energies favour large dipoles more than r²SCAN's do, so it probably exaggerates differences between layers. The slab's free faces can set its gap. The melt's height is fixed by an assumed volume for each oxide, which the added thickness mostly repeats.", "note": "This is one small glass. Its step scatters from glass to glass by 0.6 to 1.2 V, depending on the layer, so only the mean of many is a prediction. A state's shares are as our DFT code divides it among the atoms, and another division would give other shares.", "caution": "Some of these results are doubtful; see the notes after them.", "zero_of_the_shifts": "The blank only adds HfO₂ to HfO₂, which should shift nothing, yet its vacuum step lies 0.21 ± 0.05 V from that of the stack with no layer, for an unknown cause. So the zero of these shifts is unsure by about that much, and those from the blank were mostly more negative than the measured ones.", "threshold_shift_of_all_cells_V": {"mean": -0.421, "standard_error": 0.082, "cells": 128, "mean_from_the_stack_with_no_layer": -0.207}, "r2SCAN": {"vacuum_step_hafnia_less_silica_eV": -0.643, "slab_gap_eV": 4.182, "highest_filled_state_shares": {"Si": 0.0, "O": 0.96, "Hf": 0.04, "Pm": 0.0}, "lowest_empty_state_shares": {"Si": 0.06, "O": 0.48, "Hf": 0.01, "Pm": 0.44}, "threshold_shift_V": -0.935, "largest_force_left_eV_per_angstrom": 0.048, "dopants": {"Pm": {"effective_coordination_number": 5.03, "oxygen_bond_angstrom": 2.357, "share_of_its_oxygens_on_Si": 0.56, "share_of_its_oxygens_on_Hf": 0.56}}, "Si_O_Si_bridges": 42, "oxygens_on_one_Si": 12, "O_O_bonds": 0}, "structure_from_the_learned_potentials": {"cell_angstrom": [10.5, 10.5, 28.0], "elements": "Si O O O O Si O Si O O O O O O O O Si O O O O Si Si O Si Si Si Si O O O O O O O O O Si O O O Si Si O O O Si O Si Si Si Si O O Si O O O O O O O Si Si O O Si Si O Si O O O O O O O Hf O O O O O O Hf Hf Hf Hf Hf Hf Hf O O Hf Hf Hf Hf Hf Hf Hf Hf Hf Hf O O O O O Hf O O O Hf O O Hf O O O O O O O O O O O O O Hf O O Hf O O O O O Hf O O O O O Pm O O O O O Pm Pm O Pm", "tags": "0000011001100101111111111000100010000001101111100111010010010100111111102211121211121211122221211111122122122111212211122212221222112222111221121111111111", "positions_angstrom": [[9.438, 1.567, 7.373], [3.667, 6.087, 7.532], [10.252, 8.343, 5.752], [7.912, 2.169, 7.526], [0.241, 3.894, 8.654], [0.021, 7.817, 14.307], [0.132, 0.987, 16.84], [0.986, 3.529, 7.281], [6.335, 0.138, 7.287], [6.835, 5.325, 11.28], [4.589, 1.052, 11.473], [3.45, 8.221, 9.056], [4.907, 9.695, 5.396], [1.434, 2.116, 10.774], [9.073, 8.654, 8.252], [10.406, 6.766, 12.989], [0.73, 6.866, 11.582], [6.69, 10.328, 10.658], [0.69, 5.433, 10.812], [6.325, 4.921, 14.885], [2.5, 5.157, 13.396], [5.732, 6.471, 11.087], [7.3, 9.031, 11.39], [2.226, 7.386, 11.982], [10.059, 4.875, 9.75], [6.342, 1.71, 7.643], [2.511, 9.424, 8.466], [1.383, 8.343, 5.956], [9.211, 7.651, 15.189], [2.467, 2.821, 7.403], [5.47, 8.047, 7.336], [5.261, 2.635, 6.826], [6.933, 2.507, 10.964], [9.355, 0.16, 6.592], [1.267, 4.969, 6.607], [10.402, 2.577, 6.517], [9.43, 6.233, 8.993], [3.481, 10.419, 5.807], [10.253, 1.352, 8.767], [1.81, 10.253, 9.665], [5.463, 6.61, 9.492], [2.72, 5.62, 6.286], [7.696, 4.82, 15.778], [8.974, 4.089, 10.684], [5.626, 1.693, 9.085], [4.04, 7.574, 13.842], [6.108, 3.512, 13.963], [7.583, 8.795, 6.007], [6.082, 9.27, 6.472], [5.929, 1.294, 10.612], [3.314, 6.45, 12.941], [9.361, 7.742, 9.523], [2.229, 6.995, 5.522], [10.176, 0.144, 11.186], [9.071, 9.065, 6.663], [2.196, 9.582, 5.237], [9.888, 1.081, 13.714], [1.453, 8.596, 7.562], [3.56, 4.339, 5.619], [8.087, 8.007, 10.452], [3.37, 10.364, 7.448], [0.15, 7.95, 10.506], [4.518, 7.212, 8.345], [3.714, 2.834, 6.306], [6.033, 8.006, 11.759], [8.253, 9.56, 12.595], [9.699, 10.35, 12.725], [7.574, 3.878, 11.515], [3.756, 3.203, 17.153], [0.645, 0.927, 10.098], [5.924, 2.391, 15.118], [3.457, 1.497, 5.376], [0.255, 9.845, 20.736], [3.759, 2.072, 20.944], [2.021, 3.46, 19.105], [1.568, 2.653, 14.691], [5.125, 0.66, 18.081], [7.258, 0.599, 22.325], [7.384, 1.119, 17.206], [7.253, 9.845, 20.738], [5.435, 5.92, 18.395], [5.493, 8.856, 19.143], [7.525, 6.12, 16.736], [5.505, 7.006, 22.756], [7.184, 4.98, 18.714], [3.757, 0.598, 22.324], [9.082, 2.152, 17.546], [7.184, 10.0, 18.548], [1.901, 7.392, 17.279], [2.006, 8.436, 21.221], [9.006, 3.19, 21.24], [9.004, 4.564, 22.71], [2.007, 1.749, 22.76], [9.013, 7.561, 17.277], [5.506, 8.436, 21.22], [0.275, 10.082, 18.63], [1.994, 2.141, 17.384], [5.666, 2.316, 17.127], [1.194, 0.735, 14.793], [3.671, 4.812, 18.507], [3.724, 9.831, 18.595], [7.255, 5.856, 22.335], [3.755, 5.856, 22.335], [2.477, 0.434, 13.272], [9.005, 7.005, 22.756], [5.504, 9.81, 22.688], [7.28, 8.696, 17.076], [2.004, 4.564, 22.709], [5.507, 3.188, 21.241], [1.951, 8.652, 19.069], [0.337, 3.482, 17.182], [2.044, 0.706, 18.792], [0.255, 5.855, 22.334], [3.289, 5.899, 16.723], [3.754, 4.596, 20.755], [0.257, 0.599, 22.324], [9.113, 0.755, 18.944], [9.064, 4.47, 15.124], [1.377, 7.401, 15.09], [0.255, 4.597, 20.754], [5.506, 4.564, 22.709], [7.256, 4.598, 20.754], [0.192, 6.144, 17.065], [0.256, 2.074, 20.945], [9.009, 9.808, 22.689], [2.005, 7.005, 22.754], [5.672, 3.406, 18.992], [3.756, 7.32, 20.939], [0.255, 7.319, 20.937], [9.006, 8.435, 21.221], [7.422, 3.687, 17.012], [8.932, 6.045, 18.843], [2.008, 3.188, 21.241], [9.007, 1.748, 22.762], [7.256, 7.319, 20.938], [7.258, 2.074, 20.946], [2.632, 0.658, 16.193], [9.007, 3.477, 19.099], [0.23, 4.891, 18.692], [5.509, 1.748, 22.763], [2.007, 9.811, 22.689], [1.993, 5.998, 18.866], [8.973, 8.754, 19.044], [3.751, 9.844, 20.736], [3.607, 9.487, 12.172], [3.602, 8.567, 17.041], [0.247, 8.748, 17.146], [4.888, 3.56, 12.975], [0.224, 9.288, 13.566], [4.348, 6.018, 11.747], [0.788, 4.854, 15.058], [2.866, 2.769, 12.491], [7.532, 3.57, 13.107], [5.258, 7.191, 16.229]]}, "structure_after_r2SCAN": {"cell_angstrom": [10.5, 10.5, 28.0], "elements": "Si O O O O Si O Si O O O O O O O O Si O O O O Si Si O Si Si Si Si O O O O O O O O O Si O O O Si Si O O O Si O Si Si Si Si O O Si O O O O O O O Si Si O O Si Si O Si O O O O O O O Hf O O O O O O Hf Hf Hf Hf Hf Hf Hf O O Hf Hf Hf Hf Hf Hf Hf Hf Hf Hf O O O O O Hf O O O Hf O O Hf O O O O O O O O O O O O O Hf O O Hf O O O O O Hf O O O O O Pm O O O O O Pm Pm O Pm", "tags": "0000011001100101111111111000100010000001101111100111010010010100111111102211121211121211122221211111122122122111212211122212221222112222111221121111111111", "positions_angstrom": [[9.438, 1.567, 7.373], [3.667, 6.087, 7.532], [10.252, 8.343, 5.752], [7.912, 2.169, 7.526], [0.241, 3.894, 8.654], [-0.071, 7.982, 13.995], [-0.028, 1.324, 16.517], [0.986, 3.529, 7.281], [6.335, 0.138, 7.287], [6.891, 5.341, 11.202], [4.786, 0.875, 11.487], [3.45, 8.221, 9.056], [4.907, 9.695, 5.396], [1.495, 2.153, 10.77], [9.073, 8.654, 8.252], [10.383, 6.884, 12.73], [0.831, 6.938, 11.408], [6.866, 10.319, 10.382], [0.801, 5.474, 10.708], [6.141, 5.131, 14.42], [2.504, 5.233, 13.301], [5.795, 6.509, 11.044], [7.356, 9.091, 11.3], [2.301, 7.466, 11.866], [10.099, 4.898, 9.74], [6.342, 1.71, 7.643], [2.511, 9.424, 8.466], [1.383, 8.343, 5.956], [9.058, 7.944, 14.779], [2.467, 2.821, 7.403], [5.47, 8.047, 7.336], [5.261, 2.635, 6.826], [7.084, 2.462, 10.818], [9.355, 0.16, 6.592], [1.267, 4.969, 6.607], [10.402, 2.577, 6.517], [9.43, 6.233, 8.993], [3.481, 10.419, 5.807], [10.253, 1.352, 8.767], [1.843, 10.294, 9.658], [5.491, 6.602, 9.456], [2.72, 5.62, 6.286], [7.536, 5.147, 15.299], [9.062, 4.12, 10.721], [5.585, 1.71, 9.066], [4.019, 7.709, 13.75], [5.911, 3.648, 13.63], [7.583, 8.795, 6.007], [6.082, 9.27, 6.472], [6.04, 1.246, 10.539], [3.334, 6.533, 12.859], [9.424, 7.751, 9.495], [2.229, 6.995, 5.522], [10.134, 0.247, 11.086], [9.071, 9.065, 6.663], [2.196, 9.582, 5.237], [9.86, 1.222, 13.615], [1.453, 8.596, 7.562], [3.56, 4.339, 5.619], [8.259, 8.004, 10.554], [3.37, 10.364, 7.448], [0.314, 8.005, 10.3], [4.518, 7.212, 8.345], [3.714, 2.834, 6.306], [6.082, 8.076, 11.65], [8.182, 9.756, 12.536], [9.642, 10.509, 12.609], [7.604, 3.869, 11.425], [3.557, 3.517, 16.823], [0.688, 0.982, 10.07], [5.506, 2.619, 14.798], [3.457, 1.497, 5.376], [0.028, 10.257, 20.303], [3.532, 2.483, 20.511], [1.782, 3.869, 18.684], [1.532, 2.775, 14.644], [4.989, 1.041, 17.815], [7.031, 1.01, 21.892], [7.185, 1.444, 16.771], [7.027, 10.256, 20.305], [5.252, 6.276, 17.982], [5.246, 9.22, 18.691], [7.32, 6.444, 16.259], [5.279, 7.417, 22.323], [7.015, 5.332, 18.269], [3.53, 1.009, 21.89], [8.864, 2.481, 17.149], [6.911, 10.336, 18.123], [1.733, 7.721, 16.903], [1.779, 8.848, 20.788], [8.78, 3.601, 20.807], [8.778, 4.975, 22.276], [1.78, 2.16, 22.327], [8.808, 7.92, 16.835], [5.28, 8.847, 20.787], [0.054, 10.445, 18.218], [1.788, 2.526, 17.079], [5.468, 2.655, 16.803], [1.123, 0.829, 14.699], [3.478, 5.181, 18.112], [3.434, 10.273, 18.093], [7.028, 6.267, 21.902], [3.529, 6.268, 21.901], [2.5, 0.569, 13.244], [8.778, 7.416, 22.322], [5.278, 10.222, 22.254], [7.038, 9.005, 16.647], [1.777, 4.975, 22.276], [5.28, 3.599, 20.808], [1.726, 9.054, 18.622], [0.12, 3.833, 16.784], [1.762, 1.145, 18.545], [0.029, 6.266, 21.9], [3.101, 6.19, 16.362], [3.527, 5.007, 20.322], [0.03, 1.01, 21.89], [8.899, 1.149, 18.559], [8.951, 4.924, 14.67], [1.274, 7.535, 14.768], [0.028, 5.008, 20.321], [5.279, 4.975, 22.276], [7.03, 5.009, 20.321], [-0.002, 6.476, 16.659], [0.03, 2.485, 20.512], [8.782, 10.22, 22.255], [1.778, 7.416, 22.321], [5.493, 3.797, 18.577], [3.529, 7.731, 20.506], [0.028, 7.73, 20.504], [8.78, 8.846, 20.788], [7.26, 4.01, 16.533], [8.716, 6.443, 18.409], [1.781, 3.599, 20.807], [8.78, 2.159, 22.329], [7.029, 7.73, 20.504], [7.031, 2.485, 20.513], [2.535, 0.771, 16.203], [8.763, 3.873, 18.656], [0.009, 5.267, 18.281], [5.282, 2.16, 22.33], [1.78, 10.222, 22.256], [1.782, 6.378, 18.489], [8.775, 9.138, 18.581], [3.524, 10.256, 20.302], [3.609, 9.565, 12.173], [3.437, 8.847, 16.657], [0.076, 9.118, 16.666], [4.847, 3.605, 12.467], [0.237, 9.448, 13.318], [4.426, 6.105, 11.746], [0.672, 5.091, 14.819], [2.806, 2.811, 12.518], [7.434, 3.51, 13.001], [5.096, 7.511, 15.985]]}, "notes_on_the_results": {"known_limit": "Where our DFT code holds a lanthanide's 4f shell in the core, it uses pslibrary's PAW files with an added f projector. That projector was set by agreement with VASP, so a repeat in VASP isn't wholly independent. "}, "run_times": ["melt and quench of 2 cells with the learned potential PET-MAD, 64 runs (154 atoms): 2,827 to 5,290 s each on 4 vCPUs (AMD EPYC).", "r²SCAN relaxation in our DFT code, 128 runs (154 atoms): 116 to 854 s each on 16 vCPUs (AMD EPYC, Intel Xeon).", "HSE06 single point in our DFT code, 4 runs (154 atoms): 492 to 603 s each on 16 vCPUs (AMD EPYC)."]}